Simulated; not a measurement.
{"formula": "Sr8In2Al", "space_group": "Immm", "property": "electric field gradients and quadrupole couplings", "method": {"name": "r²SCAN", "program": "dft", "known_error": "In our tests on 74 crystals, 83 quadrupole couplings of various elements lay typically 10% from the measured ones, and within 25% four times in five, though small ones can be far off."}, "notes": ["The gradients are for atoms at rest. Vzz is the tensor's principal value of largest size. A coupling is the size of eQVzz/h, for the isotope's tabulated quadrupole moment Q (Stone, IAEA, INDC(NDS)-0833, 2021). A site's number counts its element's sites in the structure's order.", "Spin–orbit coupling is left out, which can move the gradients at and beside In. In our tests it moved some heavy elements' by next to nothing, and Bi's in Bi₂Se₃ by over half."], "caution": "Some of these results are doubtful; see the notes after them.", "structure": {"cell": {"a": 5.889, "b": 8.131, "c": 18.301}, "sites": [["Sr", "4g", 0, 0.2574, 0], ["Sr", "4i", 0, 0, 0.1909], ["Sr", "8l", 0, 0.2352, 0.3595], ["In", "4j", 0.5, 0, 0.3155], ["Al", "2b", 0, 0.5, 0.5]], "relaxed_in": "r²SCAN", "starting_structure": "a calculated one from the Alexandria database"}, "values": {"sites": {"Sr1": {"Vzz_1e21_V_per_m2": 0.85, "asymmetry": 0.22, "isotope": "87Sr", "quadrupole_coupling_size_MHz": 6.26, "highest_NQR_line_MHz": 1.04}, "Sr2": {"Vzz_1e21_V_per_m2": 0.77, "asymmetry": 0.58, "isotope": "87Sr", "quadrupole_coupling_size_MHz": 5.67, "highest_NQR_line_MHz": 0.918}, "Sr3": {"Vzz_1e21_V_per_m2": -2.51, "asymmetry": 0.96, "isotope": "87Sr", "quadrupole_coupling_size_MHz": 18.5, "highest_NQR_line_MHz": 2.84}, "In": {"Vzz_1e21_V_per_m2": -5.71, "asymmetry": 0.08, "isotope": "115In", "quadrupole_coupling_size_MHz": 107, "highest_NQR_line_MHz": 17.8}, "Al": {"Vzz_1e21_V_per_m2": -1.07, "asymmetry": 0.44, "Vzz_axis": "along b", "isotope": "27Al", "quadrupole_coupling_size_MHz": 3.8, "highest_NQR_line_MHz": 1.1}}}, "ground_state": {"method": "r²SCAN", "program": "dft", "energy_above_hull_meV_per_atom": 78, "magnetic_order": "none"}, "notes_on_the_results": {"notes": ["By Löwdin's projections, Al's p orbital along the axis of Vzz holds 0.95 electrons, and the two across it 0.86 each on average. These counts move charge from anions to cations, so they compare only between sites with like neighbours, and to about 0.03 electron. In our tests an imbalance of under 0.2 electron followed the gradient poorly.", "At Sr1, Sr2, Sr3 and In, a coarser mesh of k-points may change the gradient by up to a quarter, or by 0.04 × 10²¹ V/m² where it is small.", "Where the asymmetry is near 1, Vzz's sign and axis say little.", "The remaining notes are on the crystal's structure and ground state.", "The crystal's relaxation moved far from the starting structure."]}, "run_times": {"this_property": ["r²SCAN single point with electric field gradients (11 atoms, 480 k-points): 18 s on 16 vCPUs (AMD EPYC).", "r²SCAN single point with electric field gradients (11 atoms, 192 k-points): 33 s on 4 vCPUs (Intel Xeon).", "r²SCAN single point (11 atoms, 192 k-points): 47 s on 4 vCPUs (Intel Xeon).", "Together these used 10 vCPU-minutes."]}}